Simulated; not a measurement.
{"formula": "MgCdTe2", "space_group": "Pmc2_1", "property": "large polarons", "method": {"name": "r²SCAN+rVV10, by Fröhlich's model and Feynman's solution of it, from the band masses, the Born charges and the vibrations at Γ, with the response to a field in r²SCAN", "program": "dft", "known_error": "In our tests on six simple semiconductors and halides, the electrons' coupling lay within 20% of the value that follows from measurements in five (listed by Devreese, arXiv:cond-mat/0004497) and was half of it in CuCl (whose measured phonon we took from memory), and holes, edges of d or f bands and compounds of Pb, Bi or Po weren't tested."}, "notes": ["Spin–orbit coupling is left out. Where an edge is made of the levels of Te, other than s levels, it can change that carrier's mass severalfold, and the other values change with the mass.", "Masses are in electron masses, at the polar phonons' energy from each band edge, and α is the Fröhlich coupling. The model leaves out short-range forces, which can trap a carrier whatever its α.", "The remaining notes are on the crystal's structure and ground state.", "The gap in r²SCAN+rVV10 is typically 20 to 30% too narrow, by our tests.", "With spin–orbit coupling a gap in r²SCAN+rVV10 is usually too narrow, so it needn't be nearer the real one than the gap without."], "values": {"electron_frohlich_coupling": 0.477, "electron_polaron_binding_meV": 12, "electron_polaron_mass_m_e": 0.17, "hole_frohlich_coupling": 1.12, "hole_polaron_binding_meV": 29, "hole_polaron_mass_m_e": 1.4, "mean_longitudinal_polar_phonon_meV": 25}, "structure": {"cell": {"a": 4.588, "b": 7.908, "c": 7.498}, "sites": [["Mg", "2a", 0, 0.1665, 0], ["Cd", "2b", 0.5, 0.3332, 0.4986], ["Te", "2a", 0, 0.1639, 0.6283], ["Te", "2b", 0.5, 0.3293, 0.1211]], "relaxed_in": "r²SCAN+rVV10", "starting_structure": "a calculated one from the Alexandria database"}, "ground_state": {"method": "r²SCAN+rVV10", "program": "dft", "energy_above_hull_meV_per_atom": 4, "magnetic_order": "none"}, "notes_on_the_results": {"notes": ["ε∞ is 5.97 and ε₀ is 8.55, and 1/ε∞ − 1/ε₀, as a mean over directions, is 0.0504. The longitudinal polar modes that screen most lie between 19 and 34 meV.", "Electrons, at Γ: the conductivity mass is 0.16, and α uses ⟨√m⟩² = 0.16. Summed over the polar modes, α is 0.48, and with a mean phonon of 25 meV the length √(ħ/2mω) is 30.9 Å. The polaron is bound by 12.1 meV, and its mass is 0.17.", "Holes, at Γ: the conductivity mass is 1.1, and α uses ⟨√m⟩² = 0.87, over 2 bands. Summed over the polar modes, α is 1.12, and with a mean phonon of 25 meV the length √(ħ/2mω) is 13.2 Å. The polaron is bound by 28.6 meV, and its mass is 1.4. With the band's anisotropy, the coupling adds to the polaron's mass, to first order, as α = 1.24 would in a round band. By direction and band, the masses run from about 0.16 to 1.8 or more, so one mass stands for them only roughly.", "Each band within 0.12 eV of an edge is calculated out to 0.4 Å⁻¹ from it, and interpolated smoothly between the calculated directions. The conductivity mass is from the carriers' mean squared speed in those bands, by Boltzmann's weights. Their kT is set to two fifths of the phonons' energy, so that a parabolic band's current would be carried at that energy.", "For the coupling and the range of masses, a band is taken as a parabola in each direction, which understates α and the polaron's mass where it flattens further out. Where it doesn't reach the phonons' energy, the parabola is fitted where it comes nearest to that, and is rough. In the coupling, a split-off band counts by its Boltzmann factor at 300 K, or is left out if it's over 0.04 eV away and flat in some direction. A polaron's mass is the conductivity mass times the factor that Feynman's whole solution gives for the ellipsoid that best fits its band."]}, "run_times": {"this_property": ["r²SCAN+rVV10 finite-difference Γ-point phonons with their ground state (8 atoms, 54 k-points): 47 s on 16 vCPUs (AMD EPYC).", "r²SCAN DFPT permittivity and Born charges with their ground state (8 atoms, 54 k-points, 128-point k-mesh for the density and further k-points of its own for the field's response): 57 s on 16 vCPUs (AMD EPYC).", "r²SCAN+rVV10 single point with band energies (8 atoms, 45 k-points, bands at 56 k-points): 23 s on 4 vCPUs (AMD EPYC).", "Together these used 29 vCPU-minutes."]}}